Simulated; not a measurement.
{"formula": "SrNi2Ir", "space_group": "R3m", "property": "orbital make-up of the electronic states", "method": {"name": "r²SCAN, with Löwdin's projections of the states", "program": "our DFT code", "known_error": "In our tests on 61 crystals, our DFT code and VASP agreed within 0.05 eV on a centre and 1 point on a share nine times in ten, but another choice of orbitals often changes a share by 10 to 60% of itself, and typically moves a centre by 0.1 eV, or by 0.3 for an early metal's d and 0.7 for a metal's p."}, "notes": ["Our DFT code projects the states on free atoms' orbitals, made orthogonal by Löwdin's method, and our own script averages over energy, so counts and shares are approximate.", "A shell's centre is the mean energy of the middle 80% of its filled states, over all its element's atoms, and its marks are the means around their 10% and 90% points. Its count includes its share of the bonds, so a formally empty shell has one too.", "Energies are from the Fermi level, and states are counted down to −12 eV. A shell may have gaps between its marks, so its centre is a mean and needn't be a level. Weight in a distant band can pull a mark far out, and the centre too.", "Densities of states are of both spins, and are converged to about 5%, except beside narrow peaks and in dips. Those at the Fermi level are averaged over about 0.1 eV, so beside a steep edge they take in its tail.", "The rest of the states lies in shells that aren't named, such as most elements' outer s, or in no orbital, as between the atoms. Most metals' empty p shells aren't projected on, so their neighbours' counts and shares take in part of that weight.", "The empty d shell of Sr is projected on for the shares, and not for the counts.", "The d shell of Sr is wide enough to take in part of the neighbours' states, so its weight at the Fermi level can be too high.", "These states are calculated without spin–orbit coupling, which would split Ir 5d."], "caution": "The crystal's structure or ground state is in some doubt; see the notes after the results.", "values": {"filled_shells": {"Ni 3d": {"electrons_per_atom": 8.8, "centre_eV": -1.98, "lower_mark_eV": -4.1, "upper_mark_eV": -0.7}, "Ir 5d": {"electrons_per_atom": 8.2, "centre_eV": -3.13, "lower_mark_eV": -4.9, "upper_mark_eV": -0.9}}, "states_at_the_fermi_level_per_eV_per_atom": null, "mean_states_per_eV_per_atom_in_ranges_from_the_fermi_level": {"−1.5 to 0 eV": 1.45, "−0.3 to 0 eV": null, "0 to 0.3 eV": 1.03, "0 to 1.5 eV": 0.64}, "shares_at_the_fermi_level_percent": {"Ni 3d": 58, "Ir 5d": 34, "Sr 4d": 2, "the rest": 5}, "states_at_the_fermi_level_per_eV_per_atom_of_its_element": null}, "structure": {"cell": {"a": 4.167, "c": 15.787}, "sites": [["Sr", "3a", 0, 0, 0], ["Ni", "3a", 0, 0, 0.1786], ["Ni", "3a", 0, 0, 0.4933], ["Ir", "3a", 0, 0, 0.8156]], "relaxed_in": "r²SCAN", "starting_structure": "a calculated one from the Alexandria database"}, "ground_state": {"method": "r²SCAN", "program": "our DFT code", "energy_above_hull_meV_per_atom": 49, "magnetic_order": "ferromagnetic", "kind_of_order_is_decided_in_this_method": false}, "notes_on_the_results": {"notes": ["No value is given for the states at the Fermi level, since the states vary too steeply with energy there for an average to describe them.", "No mean is given from −0.3 to 0 eV, since so many states lie near the range's far end that the table's steps of 0.05 eV, with a slight error in the Fermi level, could change it by over a tenth.", "Within 1.5 eV of the Fermi level the density of states, per eV and atom and averaged over about 0.1 eV, is highest (2.45) at the lower end of that range. Within 1.5 eV of the Fermi level it is lowest (0.42) at −0.15 eV.", "The remaining notes are on the crystal's structure and ground state.", "Another structure of this formula, one from Alexandria in space group R-3m, lies 25 meV per atom below the crystal.", "The magnetic order is undecided, since the lowest states are too close to rank with confidence. DFT often gives a metal weak moments that the real one lacks, so this one's may not be real."]}, "run_times": {"this_property": ["Our DFT code, r²SCAN single point with density of states, 2 runs (4 atoms, 10×10×10 k-mesh, 19×19×19 k-mesh for the density of states, spin-polarised): 62 to 67 s each on 16 vCPUs (Intel Xeon).", "Of these, the runs added for the analysis of the shells (methods run: r²SCAN) used 18 vCPU-minutes.", "Of these, the runs added for the analysis of the Fermi level (methods run: r²SCAN) used 17 vCPU-minutes.", "A calculation may also rest on runs that weren't added for it."]}}